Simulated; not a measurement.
{"formula": "V2Ni9Al", "space_group": "P4/mmm", "property": "Bader charges", "method": {"name": "r²SCAN, with Bader's analysis of the density", "program": "our DFT code", "known_error": "In our tests on over 100 crystals, our DFT code's and VASP's mean charges of an element differed by 0.01 e in the median, and by about 0.3 e at most, in perchlorates, where our DFT code's match a calculation with all the electrons."}, "notes": ["Sites are numbered by element in the order of the structure's list, and are given only where an element's atoms differ by 0.05 e or more.", "A Bader charge is not an oxidation state: in a salt it's usually smaller, and in an alloy it also counts how the atoms share the space.", "Our own script averages the atoms' charges, and gives any maximum of the density on a bond between two like atoms of a non-metal or metalloid to those atoms.", "Electrons between the atoms, as in an electride, count as an atom's unless the density has a maximum there.", "The remaining notes are on the crystal's structure and ground state.", "r²SCAN can give a metal moments that are too large, or that the real one lacks, and can choose the wrong order."], "caution": "The crystal's structure or ground state is in some doubt; see the notes after the results.", "structure": {"cell": {"a": 3.518, "c": 10.571}, "sites": [["V", "2g", 0, 0, 0.3301], ["Ni", "1c", 0.5, 0.5, 0], ["Ni", "2e", 0, 0.5, 0.5], ["Ni", "2h", 0.5, 0.5, 0.3348], ["Ni", "4i", 0, 0.5, 0.17], ["Al", "1a", 0, 0, 0]], "relaxed_in": "r²SCAN", "starting_structure": "a calculated one from the Alexandria database"}, "values": {"mean_charges_e": {"V": 1.16, "Ni": -0.48, "Al": 2.0}, "charges_of_unlike_sites_e": {"Ni1": -0.75, "Ni2": -0.37, "Ni3": -0.37, "Ni4": -0.52}, "mean_basin_volumes_Å3": {"V": 9.0, "Ni": 12.0, "Al": 5.2}}, "ground_state": {"method": "r²SCAN", "program": "our DFT code", "energy_above_hull_meV_per_atom": 24, "magnetic_order": "antiferromagnetic", "kind_of_order_is_decided_in_this_method": false}, "notes_on_the_results": {"notes": ["The remaining notes are on the crystal's structure and ground state.", "The magnetic order is undecided, since the lowest states are too close to rank with confidence."]}, "run_times": {"this_property": ["Our DFT code, r²SCAN single point with Bader charges (24 atoms, 400 k-points, spin-polarised): 50 s on 16 vCPUs (AMD EPYC)."]}}